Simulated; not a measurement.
{"formula": "K3LiPd2O6", "space_group": "C2/m", "property": "spin–orbit splittings at the band edges", "method": {"name": "r²SCAN with spin–orbit coupling", "program": "dft", "known_error": "In our tests on 11 semiconductors with no atom heavier than tellurium, r²SCAN's split-off energies were typically 5% under the measured ones (in Carrier and Wei, arXiv:cond-mat/0403409), while its gaps are usually too narrow, and its spin splittings have had only one test against measurement (Sakano et al., arXiv:1205.3005)."}, "notes": ["The bands, and so the gap, were made self-consistent with spin–orbit coupling, with no atom moved.", "The crystal has an inversion, which with time reversal keeps every level twofold, so no band's spins are split.", "Coordinates of k are in the reciprocal axes of the conventional cell.", "The remaining notes are on the crystal's structure and ground state.", "In our tests on compounds of Rh, Ir, Pd, Pt or Au with oxygen or a halogen, the gap in r²SCAN was typically 30 to 50% narrower than HSE06's, which may itself be too wide."], "structure": {"cell": {"a": 5.429, "b": 9.418, "c": 6.12, "beta": 107.2}, "sites": [["K", "2a", 0, 0, 0], ["K", "4g", 0, 0.3399, 0], ["Li", "2d", 0, 0.5, 0.5], ["Pd", "4h", 0, 0.1668, 0.5], ["O", "4i", 0.2102, 0, 0.6734], ["O", "8j", 0.2336, 0.3253, 0.6765]], "relaxed_in": "r²SCAN", "starting_structure": "a calculated one from the Alexandria database"}, "values": {"r²SCAN_gap_without_the_coupling_eV": 1.68, "r²SCAN_gap_with_the_coupling_eV": 1.67, "valence_top_at": "zone-boundary point k = (0, 1, 0)", "conduction_bottom_at": "near k = (0.56, 0.02, −0.54)", "valence_spin_splitting_meV": 0, "valence_spin_splitting_coefficient_α_eV_Å": 0, "conduction_spin_splitting_meV": 0, "conduction_spin_splitting_coefficient_α_eV_Å": 0}, "ground_state": {"method": "r²SCAN", "program": "dft", "energy_above_hull_meV_per_atom": 6, "magnetic_order": "none"}, "notes_on_the_results": {"notes": ["Without the coupling, neither edge is a threefold level that lies clear of the other bands, so no split-off energy is given."]}, "run_times": {"this_property": ["r²SCAN+SOC single point with band energies (12 atoms, 80 k-points, with a search for the band edges over many further k-points): 17 s on 16 vCPUs (Intel Xeon)."]}}